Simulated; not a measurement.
{"formula": "As2TeSe2", "space_group": "R3m", "property": "large polarons", "method": {"name": "r²SCAN+rVV10, by Fröhlich's model and Feynman's solution of it, from the band masses, the Born charges and the vibrations at Γ, with the response to a field in r²SCAN", "program": "dft", "known_error": "In our tests on six simple semiconductors and halides, the electrons' coupling lay within 20% of the value that follows from measurements in five (listed by Devreese, arXiv:cond-mat/0004497) and was half of it in CuCl (whose measured phonon we took from memory), and holes, edges of d or f bands and compounds of Pb, Bi or Po weren't tested."}, "notes": ["Spin–orbit coupling is left out. Where an edge is made of the levels of As or Te or Se, other than s levels, it can change that carrier's mass severalfold, and the other values change with the mass.", "Masses are in electron masses, at the polar phonons' energy from each band edge, and α is the Fröhlich coupling. The model leaves out short-range forces, which can trap a carrier whatever its α.", "Here k is in the reciprocal vectors of the cell that is given.", "The remaining notes are on the crystal's structure and ground state.", "Without spin–orbit coupling, a narrow gap in r²SCAN+rVV10 of a compound of Sb, Te, Hg or Tl can be too wide as well as too narrow.", "With spin–orbit coupling a gap in r²SCAN+rVV10 is usually too narrow, so it needn't be nearer the real one than the gap without."], "caution": "Some of these results are doubtful; see the notes after them.", "values": {"electron_frohlich_coupling": null, "electron_polaron_binding_meV": null, "electron_polaron_mass_m_e": null, "hole_frohlich_coupling": 0.493, "hole_polaron_binding_meV": 9.3, "hole_polaron_mass_m_e": 0.32, "mean_longitudinal_polar_phonon_meV": 19}, "structure": {"cell": {"a": 3.866, "c": 28.67}, "sites": [["As", "3a", 0, 0, 0], ["As", "3a", 0, 0, 0.214], ["Te", "3a", 0, 0, 0.3909], ["Se", "3a", 0, 0, 0.6059], ["Se", "3a", 0, 0, 0.8313]], "relaxed_in": "r²SCAN+rVV10", "starting_structure": "a calculated one from the Alexandria database"}, "ground_state": {"method": "r²SCAN+rVV10", "program": "dft", "energy_above_hull_meV_per_atom": 21, "magnetic_order": "none"}, "notes_on_the_results": {"notes": ["ε∞ is 31.42 and ε₀ is 699, and 1/ε∞ − 1/ε₀, as a mean over directions, is 0.0307. The longitudinal polar modes that screen most lie between 13 and 22 meV.", "Electrons, at Γ: the conductivity mass is 0.16, and α uses ⟨√m⟩² = 0.17. Summed over the polar modes, α is 0.36, and with a mean phonon of 18 meV the length √(ħ/2mω) is 35.4 Å. The polaron is bound by 6.5 meV, and its mass is 0.17. None of these numbers for the electrons counts as a value, since in r²SCAN+rVV10 another valley at a point near k = (0, 0.09, 1.07), or a flat stretch of the band, lies within 0.05 eV of their edge, and the model leaves that out.", "Holes, at a point near k = (0, 0.17, 1.45): the conductivity mass is 0.29, and α uses ⟨√m⟩² = 0.35. Summed over the polar modes, α is 0.49, and with a mean phonon of 19 meV the length √(ħ/2mω) is 24.2 Å. The polaron is bound by 9.3 meV, and its mass is 0.32. With the band's anisotropy, the coupling is taken to add to the polaron's mass as α = 0.62 would in a round band. By direction and band, the masses run from about 0.15 to 1.4 or more, so one mass stands for them only roughly. Another valley at a point near k = (0.02, 0.02, 0), 0.07 eV further from the gap, is left out.", "With so narrow a calculated gap, ε∞ and a light band's mass can be far off, and the polarons' values with them."]}, "run_times": {"this_property": ["r²SCAN+rVV10 finite-difference Γ-point phonons with their ground state, 2 runs (5 atoms): 66 s (432 k-points) and 2.4 min (1,350 k-points) on 16 vCPUs (AMD EPYC).", "r²SCAN DFPT permittivity and Born charges with their ground state (5 atoms, 432 k-points, 2,000-point k-mesh for the density and further k-points of its own for the field's response): 56 s on 16 vCPUs (AMD EPYC).", "r²SCAN+rVV10 single point with band energies, 8 runs (5 atoms, 242 k-points): from 8 s (bands at 23 k-points) to 24 s (bands at 197 k-points) on 4 vCPUs (AMD EPYC), summing to 96 s.", "Together these used 77 vCPU-minutes."]}}